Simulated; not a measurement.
{"material": "amorphous In₀.₈Nb₀.₂O₁.₇ on 4H-SiC", "family": "amorphous insulators on GaN and silicon carbide", "design": {"channel": "4H-SiC", "host": "In", "guest": "Nb", "share": 0.2, "nitrogen": 0}, "what": "one cell of amorphous In₀.₈Nb₀.₂O₁.₇", "formula": "In32Nb8O68", "method": "Quenched from the melt with the learned potential PET-MAD, which also gave the vibrations, and relaxed with its cell in r²SCAN (our DFT code). The gap with vibrations is from one snapshot, so its difference from the gap at rest is noisy. A gap is at Γ. It passes over one filled level for every 20 anions, and up to as many empty ones that are spread over fewer than ten atoms. The optical permittivity is from r²SCAN in VASP.", "check_against_measurements": {"summary": "Barriers for holes were compared with 18 photoemission values from three groups, mostly of simple oxides on GaN. A change of insulator within one group's values was 0.63 eV off, against 1.03 eV for predicting no change, but among the metal oxides alone it was hardly better than predicting no change. Barriers for electrons failed the same check (1.6 eV off, no better than no change), and oxynitrides, the interface's own dipole and the other properties are unchecked.", "properties": {"barrier for holes": {"bar": "missed, with an error in a change of 0.63 eV, where 0.5 was allowed and predicting no change gives 1.03", "least_change_taken_as_resolved": "0.65 eV"}}, "failed": {"barrier for electrons": "an error in a change of 1.63 eV, against a bar of 0.50 and 1.60 for predicting no change"}}, "known_limit": "Against 12 measured cases on GaN and SiC, ten of this method's conduction edges were within about 0.8 eV, as often high as low. MgO's was about 3 eV too low, and that of an oxide of Al and Ti 1.5 eV too high. So a change in the barrier for electrons between insulators was no better than predicting none.", "caveats": ["By our own rule, a cell is partly crystallised if its cations' strongest Bragg peak is over half a perfect crystal's. Glassy ones have 0.15 to 0.4 of it, and some lie between.", "The hybrid's gaps of these glasses can miss those of real films by about 2 eV either way. Silica's is 9.9 eV against a measured 8.9 (Afanas'ev and Stesmans, 2000), and MgO's barriers on GaN are 2.3 eV for holes and 0.1 for electrons, against a measured 1.2 and 2.8 (Supardan and colleagues, 2019)."], "quench_ps": 14.4, "partly_crystallised": false, "density_g_cm3": 6.112, "optical_permittivity_zz": 4.248, "gap_ev": {"r2scan": 2.195, "hse06": 3.185, "dielectric_dependent_pbe0": 3.783, "dielectric_dependent_pbe0_with_vibrations": 3.635}, "cations": {"In": {"anions_around": 5.469, "median_bond_angstrom": 2.155}, "Nb": {"anions_around": 5.5, "median_bond_angstrom": 1.973}}, "largest_force_left_ev_angstrom": 0.038, "structure_from_learned_potential": {"lattice_angstrom": [[11.491, 0.0, 0.0], [0.0, 11.491, 0.0], [0.0, 0.0, 11.491]], "sites_fractional": [["O", 0.0573, 0.1803, 0.5272], ["O", 0.5062, 0.2157, 0.0046], ["In", 0.3916, 0.3596, 0.0595], ["O", 0.7347, 0.184, 0.0812], ["O", 0.902, 0.5379, 0.7974], ["O", 0.9045, 0.9915, 0.6643], ["O", 0.537, 0.4013, 0.4673], ["O", 0.6277, 0.9572, 0.1583], ["O", 0.8749, 0.9042, 0.2071], ["In", 0.1394, 0.5494, 0.4677], ["O", 0.1554, 0.019, 0.6665], ["In", 0.4877, 0.4755, 0.7928], ["O", 0.1051, 0.9081, 0.8791], ["Nb", 0.0712, 0.8124, 0.9993], ["O", 0.9799, 0.3247, 0.2119], ["Nb", 0.3054, 0.6683, 0.6742], ["O", 0.9822, 0.1444, 0.0143], ["Nb", 0.8666, 0.4988, 0.4888], ["In", 0.881, 0.7261, 0.2371], ["O", 0.4553, 0.3037, 0.745], ["O", 0.6739, 0.8169, 0.8885], ["O", 0.581, 0.0151, 0.7418], ["Nb", 0.8379, 0.1653, 0.9514], ["In", 0.6153, 0.5949, 0.0834], ["In", 0.7528, 0.995, 0.3174], ["In", 0.37, 0.364, 0.5133], ["O", 0.7125, 0.7301, 0.1636], ["O", 0.6621, 0.8547, 0.3898], ["Nb", 0.7511, 0.3148, 0.7086], ["O", 0.8793, 0.219, 0.7874], ["In", 0.7496, 0.8745, 0.0445], ["In", 0.7272, 0.6434, 0.7864], ["Nb", 0.3019, 0.179, 0.2489], ["In", 0.5217, 0.1555, 0.8294], ["In", 0.663, 0.345, 0.0117], ["O", 0.0611, 0.6576, 0.9037], ["O", 0.4923, 0.7279, 0.0712], ["O", 0.7165, 0.5917, 0.5348], ["O", 0.1402, 0.1488, 0.2837], ["In", 0.2621, 0.9547, 0.8038], ["O", 0.1819, 0.5575, 0.6491], ["O", 0.2538, 0.2831, 0.6235], ["In", 0.4963, 0.9099, 0.6112], ["In", 0.3096, 0.8764, 0.1141], ["O", 0.8538, 0.7544, 0.7062], ["O", 0.8645, 0.3899, 0.6155], ["O", 0.6288, 0.1309, 0.3252], ["In", 0.0197, 0.6579, 0.7205], ["In", 0.217, 0.5626, 0.9714], ["O", 0.3121, 0.511, 0.1194], ["In", 0.0133, 0.1387, 0.697], ["O", 0.3785, 0.8328, 0.7344], ["O", 0.4093, 0.5267, 0.6267], ["In", 0.2844, 0.8329, 0.4269], ["O", 0.8474, 0.5844, 0.34], ["O", 0.3173, 0.6372, 0.8321], ["O", 0.1395, 0.949, 0.424], ["O", 0.808, 0.3576, 0.3874], ["In", 0.849, 0.4424, 0.2177], ["In", 0.0745, 0.2878, 0.0662], ["O", 0.014, 0.4276, 0.431], ["O", 0.3721, 0.8075, 0.2674], ["O", 0.7538, 0.5796, 0.9598], ["O", 0.1215, 0.9141, 0.1334], ["O", 0.4019, 0.7268, 0.5353], ["O", 0.5128, 0.6241, 0.3151], ["In", 0.7743, 0.7683, 0.5173], ["In", 0.4871, 0.7857, 0.8938], ["O", 0.3698, 0.0423, 0.1983], ["O", 0.1565, 0.7737, 0.6457], ["O", 0.2882, 0.4729, 0.3971], ["O", 0.7982, 0.0129, 0.9173], ["O", 0.3318, 0.2071, 0.4128], ["In", 0.5578, 0.7966, 0.249], ["O", 0.1909, 0.6874, 0.3633], ["In", 0.65, 0.2771, 0.4182], ["In", 0.3332, 0.6046, 0.2705], ["O", 0.5462, 0.6468, 0.7896], ["In", 0.7534, 0.9256, 0.7527], ["O", 0.6505, 0.8272, 0.6315], ["In", 0.0319, 0.989, 0.2747], ["O", 0.6814, 0.2296, 0.5959], ["O", 0.0739, 0.4446, 0.981], ["O", 0.3657, 0.9755, 0.5103], ["O", 0.6863, 0.2441, 0.8583], ["In", 0.5348, 0.5845, 0.4917], ["O", 0.9308, 0.586, 0.1195], ["O", 0.5265, 0.4618, 0.9769], ["In", 0.0301, 0.8973, 0.5682], ["O", 0.9142, 0.8002, 0.0137], ["O", 0.2081, 0.726, 0.0587], ["O", 0.671, 0.4517, 0.7434], ["O", 0.3715, 0.9172, 0.9529], ["Nb", 0.2715, 0.2732, 0.785], ["O", 0.8571, 0.3674, 0.9877], ["O", 0.302, 0.4008, 0.8906], ["In", 0.9876, 0.2504, 0.3774], ["O", 0.336, 0.1232, 0.8178], ["O", 0.9697, 0.6114, 0.5473], ["In", 0.5568, 0.1255, 0.1564], ["O", 0.9189, 0.8309, 0.4353], ["O", 0.1219, 0.2307, 0.8195], ["O", 0.2451, 0.2528, 0.1032], ["Nb", 0.9188, 0.5218, 0.96], ["O", 0.9009, 0.0927, 0.3461], ["O", 0.4409, 0.2738, 0.219], ["In", 0.2234, 0.1017, 0.5154], ["O", 0.6779, 0.4411, 0.1645]]}, "structure_after_r2scan": {"lattice_angstrom": [[11.32, 0.027, -0.145], [0.027, 11.751, -0.094], [-0.145, -0.094, 11.247]], "sites_fractional": [["O", 0.0556, 0.1825, 0.5282], ["O", 0.5023, 0.2157, 1.0], ["In", 0.3945, 0.3593, 0.0655], ["O", 0.7353, 0.1857, 0.0838], ["O", 0.8927, 0.5552, 0.797], ["O", 0.8978, 0.9958, 0.6572], ["O", 0.5373, 0.4018, 0.4687], ["O", 0.6275, 0.9541, 0.1574], ["O", 0.8761, 0.9, 0.2065], ["In", 0.1403, 0.5465, 0.4672], ["O", 0.1519, 0.0186, 0.6619], ["In", 0.4895, 0.4722, 0.7957], ["O", 0.1103, 0.895, 0.8651], ["Nb", 0.0757, 0.811, 0.9935], ["O", 0.9928, 0.326, 0.2073], ["Nb", 0.3104, 0.6707, 0.6742], ["O", 0.9809, 0.1404, 0.0264], ["Nb", 0.8627, 0.4925, 0.4915], ["In", 0.889, 0.7251, 0.2564], ["O", 0.4505, 0.3047, 0.7316], ["O", 0.673, 0.8159, 0.8868], ["O", 0.5853, 0.0182, 0.7275], ["Nb", 0.8352, 0.1542, 0.9539], ["In", 0.6145, 0.5915, 0.1013], ["In", 0.7525, 0.9934, 0.3193], ["In", 0.3703, 0.3635, 0.5238], ["O", 0.7161, 0.7299, 0.1771], ["O", 0.6531, 0.8664, 0.4017], ["Nb", 0.7549, 0.3122, 0.7102], ["O", 0.883, 0.2141, 0.794], ["In", 0.752, 0.8634, 0.0499], ["In", 0.7272, 0.6516, 0.7877], ["Nb", 0.3078, 0.1822, 0.2516], ["In", 0.5214, 0.1574, 0.8166], ["In", 0.669, 0.3465, 0.0116], ["O", 0.0661, 0.6559, 0.902], ["O", 0.4941, 0.7274, 0.0751], ["O", 0.7144, 0.5878, 0.5441], ["O", 0.1473, 0.1439, 0.2938], ["In", 0.2671, 0.9581, 0.7996], ["O", 0.1808, 0.5662, 0.6561], ["O", 0.2315, 0.3124, 0.631], ["In", 0.4968, 0.9061, 0.6007], ["In", 0.3139, 0.8804, 0.116], ["O", 0.8611, 0.7644, 0.7012], ["O", 0.8692, 0.3888, 0.6227], ["O", 0.6297, 0.1289, 0.3232], ["In", 0.0216, 0.6618, 0.717], ["In", 0.2216, 0.5654, 0.9704], ["O", 0.3146, 0.5098, 0.1205], ["In", 0.0143, 0.1373, 0.6981], ["O", 0.3806, 0.8324, 0.7294], ["O", 0.4082, 0.5286, 0.6299], ["In", 0.2668, 0.8251, 0.4317], ["O", 0.838, 0.5773, 0.3421], ["O", 0.3228, 0.6479, 0.839], ["O", 0.1235, 0.9432, 0.4167], ["O", 0.81, 0.3542, 0.3863], ["In", 0.8602, 0.4424, 0.215], ["In", 0.0732, 0.2915, 0.0457], ["O", 0.0144, 0.4257, 0.4315], ["O", 0.368, 0.8084, 0.274], ["O", 0.7529, 0.5864, 0.9703], ["O", 0.126, 0.9209, 0.1227], ["O", 0.4004, 0.7211, 0.5297], ["O", 0.5165, 0.624, 0.3076], ["In", 0.7664, 0.7602, 0.5191], ["In", 0.4843, 0.7792, 0.8949], ["O", 0.374, 0.0471, 0.1967], ["O", 0.1608, 0.7752, 0.6254], ["O", 0.2975, 0.4808, 0.4022], ["O", 0.798, 0.0056, 0.9215], ["O", 0.3338, 0.2089, 0.4246], ["In", 0.5559, 0.7992, 0.2533], ["O", 0.1785, 0.6822, 0.3559], ["In", 0.6451, 0.2795, 0.4074], ["In", 0.3292, 0.6106, 0.2691], ["O", 0.5465, 0.6407, 0.792], ["In", 0.7527, 0.9245, 0.7508], ["O", 0.6436, 0.8124, 0.6396], ["In", 0.0304, 0.9994, 0.2567], ["O", 0.6827, 0.233, 0.5907], ["O", 0.0746, 0.4515, 0.9763], ["O", 0.357, 0.9686, 0.5041], ["O", 0.6872, 0.2376, 0.8593], ["In", 0.5299, 0.5791, 0.4881], ["O", 0.9425, 0.5943, 0.1282], ["O", 0.528, 0.4598, 0.9831], ["In", 0.022, 0.8952, 0.5673], ["O", 0.9167, 0.7965, 0.0014], ["O", 0.2122, 0.7276, 0.064], ["O", 0.6714, 0.4409, 0.7544], ["O", 0.3766, 0.9187, 0.9527], ["Nb", 0.2675, 0.2771, 0.7845], ["O", 0.8599, 0.3804, 0.9922], ["O", 0.3058, 0.403, 0.8895], ["In", 0.9861, 0.2515, 0.3744], ["O", 0.3371, 0.1247, 0.7992], ["O", 0.9684, 0.6061, 0.5448], ["In", 0.558, 0.1212, 0.1491], ["O", 0.9099, 0.8162, 0.4315], ["O", 0.1232, 0.2277, 0.8392], ["O", 0.2441, 0.2569, 0.1091], ["Nb", 0.9189, 0.5353, 0.9641], ["O", 0.8996, 0.0962, 0.3364], ["O", 0.4481, 0.2737, 0.2274], ["In", 0.2146, 0.0924, 0.5004], ["O", 0.6813, 0.4378, 0.1722]]}, "run_times": ["r²SCAN and HSE06 on the channel's crystal in our DFT code (8 atoms): 8 s on 16 vCPUs (Intel Xeon).", "melt, quench and vibrations of the glass with PET-MAD, 6 runs (108 atoms): 2,076 to 2,560 s each on 4 vCPUs (AMD EPYC).", "r²SCAN relaxation of the glass in our DFT code, 6 runs (108 atoms): 312 to 765 s each on 16 vCPUs (AMD EPYC, Intel Xeon).", "levels of the glass in our DFT code, once with HSE06 and twice with dielectric-dependent PBE0, 6 runs (108 atoms): 258 to 495 s each on 16 vCPUs (AMD EPYC).", "melt and quench of the insulator on the channel with PET-MAD, 10 runs (288 atoms): 1,340 to 3,153 s each on 16 vCPUs (AMD EPYC).", "r²SCAN relaxation of the stack in our DFT code, 10 runs (384 atoms): 210 to 680 s each on 16 vCPUs (AMD EPYC, Intel Xeon)."]}